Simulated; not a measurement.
{"formula": "Y4GeSiC", "space_group": "Cmcm", "property": "electric field gradients and quadrupole couplings", "method": {"name": "r²SCAN", "program": "dft", "known_error": "In our tests on 74 crystals, 83 quadrupole couplings of various elements lay typically 10% from the measured ones, and within 25% four times in five, though small ones can be far off."}, "notes": ["The gradients are for atoms at rest. Vzz is the tensor's principal value of largest size. A coupling is the size of eQVzz/h, for the isotope's tabulated quadrupole moment Q (Stone, IAEA, INDC(NDS)-0833, 2021). A site's number counts its element's sites in the structure's order."], "caution": "Some of these results are doubtful; see the notes after them.", "structure": {"cell": {"a": 6.617, "b": 15.158, "c": 6.618}, "sites": [["Y", "4c", 0, 0.0814, 0.25], ["Y", "4c", 0, 0.418, 0.25], ["Y", "8d", 0.25, 0.25, 0], ["Ge", "4c", 0, 0.6125, 0.25], ["Si", "4c", 0, 0.8867, 0.25], ["C", "4c", 0, 0.25, 0.25]], "relaxed_in": "r²SCAN", "starting_structure": "a calculated one from the Alexandria database"}, "values": {"sites": {"Y1": {"Vzz_1e21_V_per_m2": -13.3, "asymmetry": 0.03}, "Y2": {"Vzz_1e21_V_per_m2": -13.2, "asymmetry": 0.03}, "Y3": {"Vzz_1e21_V_per_m2": -25.8, "asymmetry": 0.03}, "Ge": {"Vzz_1e21_V_per_m2": -6.77, "asymmetry": 0.0, "Vzz_axis": "along b (towards a neighbouring Y)", "isotope": "73Ge", "quadrupole_coupling_size_MHz": 32.1, "highest_NQR_line_MHz": 5.35}, "Si": {"Vzz_1e21_V_per_m2": -2.65, "asymmetry": 0.0}, "C": {"Vzz_1e21_V_per_m2": 1.29, "asymmetry": 0.0}}}, "ground_state": {"method": "r²SCAN", "program": "dft", "energy_above_hull_meV_per_atom": 45, "magnetic_order": "none"}, "notes_on_the_results": {"notes": ["By Löwdin's projections, Ge's p orbital along the axis of Vzz holds 1.20 electrons, and the two across it 1.13 each on average. These counts move charge from anions to cations, so they compare only between sites with like neighbours, and to about 0.03 electron. In our tests an imbalance of under 0.2 electron followed the gradient poorly.", "At Y1, Y2, Y3, Si and C, a coarser mesh of k-points may change the gradient by up to a quarter, or by 0.04 × 10²¹ V/m² where it is small."]}, "run_times": {"this_property": ["r²SCAN single point with electric field gradients, 2 runs (14 atoms): 10 s (288 k-points) and 16 s (640 k-points) on 16 vCPUs (AMD EPYC).", "r²SCAN single point (14 atoms, 288 k-points): 15 s on 16 vCPUs (AMD EPYC).", "Together these used 11 vCPU-minutes."]}}